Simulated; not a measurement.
{"fragment": "chain-C6", "formula": "C6", "abbreviations": {"chain-C6": "a chain of bare carbon atoms, C6"}, "face": "NiSi(111)", "about": "Part of a survey of atoms and small clusters of C, B, Si and P, some with N or O, which a precursor or co-reactant might leave in the thermal atomic layer deposition of NiSi on itself. The slab was cut from the crystal at rev-vdW-DF2's lattice (a = 5.156, b = 3.364, c = 5.600 Å), and is 8.2 Å thick, with its lowest 57% of atoms held and Ni and Si outermost. In rev-vdW-DF2 it had the lowest surface energy, by only 1 to 3%, of 39 endings of 9 low-index faces that aren't polar, each in its smallest cell, at chemical potentials midway between those of the film's equilibria with its two neighbouring solids. In rev-vdW-DF2's tests of this slab with Cl, CO and an adatom, a finer k-mesh than the energies' moved an energy of adsorption by up to 0.01 eV (0.8%), a wider cell (where the site was the same) by 0.009 eV (0.7%), and more held layers by 0.03 eV (2.3%), where the percentages are of those energies' mean size.", "method": "Plane-wave PAW DFT. rev-vdW-DF2 made the structures and vibrations, from starts that learned potentials proposed, and r²SCAN+rVV10, optB88-vdW and RPBE are single points on those structures. optB88-vdW is close kin to rev-vdW-DF2, so their agreement shows little, and RPBE has no dispersion, so it binds large fragments too weakly. A star marks what is adsorbed. Each fragment is alone in its cell on a clean face, where a film that grows is crowded and rough. Energies are electronic, with no zero-point energy unless they say so. The slab is Ni42Si48, with its lowest 51 atoms held, in a cell of 1.16 nm² by 22.5 Å, with a dipole correction. Its k-mesh is 2×2 shifted for structures and 3×3 shifted for energies, which are extrapolated from a Gaussian smearing of 0.2 eV. Each energy had a search for lower electronic states. rev-vdW-DF2's also tested for a magnet, and the other methods have spin only where it found one. Free molecules and solids were relaxed in rev-vdW-DF2 too, in cells and meshes of their own, and each method has one cutoff for them and the slab. Atoms count as bonded within 1.22 times the sum of their covalent radii plus 0.1 Å, and hollows of different stacking aren't told apart. Wavenumbers are with the slab held still, so by the reduced mass the stretch of a bond to one of its atoms is too low, by up to about half where that atom is much the lighter.", "search": "The learned potential PET-MAD relaxed 112 starts, which were made by docking it at random sites. It then tried 96 changes to the lowest. Another learned potential relaxed 144 more starts. DFT relaxed 4 of the proposed structures.", "known_errors": ["Against 9 binding energies of H, O and small molecules on Ru, Rh and Ir, derived from measurements, the mean absolute error was 0.33 eV (29% of the mean size) in rev-vdW-DF2, 0.49 (43%) in r²SCAN+rVV10, 0.33 (29%) in optB88-vdW and 0.29 (25%) in RPBE. In rev-vdW-DF2, all of them were too strong. RPBE's error is mostly that of NH₃ and two alkanes, which it binds too weakly or not at all. In rev-vdW-DF2, 7 differences between them of over 0.2 eV (0.61 on average) were 25% off, and 100% had the right sign. So rev-vdW-DF2 missed our pass mark (0.2 eV and 25%, with differences under 50% off and 85% right in sign). Trends between faces are barely tested. No measured case had a halogen, a precursor or a large ligand, or was on Mo or a compound.", "No measured case had B, Si, P, a bare cluster or a C–C scission, and the error in an energy of formation grows with each atom.", "A random 75 early fragments were searched again, about three times as hard and from another seed. In rev-vdW-DF2 that found a state over 0.1 eV lower (3% of a mean formation energy) in 6 of them, by at most 0.8 eV. The larger ones among them had had about 50 to 65 starts on PET-MAD, where later ones have 112."], "first_starts_that_became_something_else_on_PET-MAD": {"cyclo[C(CCC)CC]*": 2, "cyclo[C(C)CCCC]*": 1, "CCCC* + C2*": 1, "ring-C6*": 1}, "formation_energy_eV": {"reaction": "6 CH4(g) → chain-C6* + 12 H2(g)", "rev-vdW-DF2": 11.29, "r²SCAN+rVV10": 12.02, "optB88-vdW": 11.2, "RPBE": 13.23, "range": "2.03 eV, 17% of their mean size (0.82 eV without RPBE)", "signs": "agree"}, "formation_energy_per_atom_eV": {"rev-vdW-DF2": 1.88, "r²SCAN+rVV10": 2.0, "optB88-vdW": 1.87, "RPBE": 2.21}, "in_rev-vdW-DF2": {"bonded": "C to 1 Ni and 2 Si; C to 1 Ni and 1 Si (×3); C to 2 Ni; C to 2 Ni and 1 Si", "bonds_to_the_slab_Å": {"C1–Si(s)": [1.87, 1.88], "C1–Ni(s)": [2.28], "C2–Si(s)": [1.84], "C2–Ni(s)": [2.06], "C3–Si(s)": [1.87], "C3–Ni(s)": [2.26], "C4–Si(s)": [1.94], "C4–Ni(s)": [2.12], "C5–Ni(s)": [2.05, 2.1], "C6–Si(s)": [1.81], "C6–Ni(s)": [1.97, 2.27]}, "own_bonds_Å": {"C1–C2": 1.44, "C2–C3": 1.42, "C3–C4": 1.45, "C4–C5": 1.42, "C5–C6": 1.31}, "bader_charge_e": -4.74, "bader_charges_e": {"C1": -1.46, "C2": -0.77, "C3": -0.73, "C4": -0.63, "C5": -0.34, "C6": -0.8}, "work_function_eV": {"clean": 4.92, "with_it": 4.78}, "d_band_centre_of_the_bonded_atoms_when_clean_eV": -2.04, "largest_move_of_a_slab_atom_Å": 1.08, "wavenumbers_cm-1": "266 274 310 331 407 420 474 514 527 592 638 714 889 1046 1153 1189 1306 1650", "poses_and_their_eV_above_it_on_the_structures_mesh": [["C to 1 Ni and 2 Si; C to 1 Ni and 1 Si (×3); C to 2 Ni; C to 2 Ni and 1 Si", 0.0], ["C to 2 Ni and 1 Si; C to 1 Ni; C to 1 Si (×2); C to 1 Ni and 1 Si; C to 1 Ni and 2 Si", 0.08], ["C to 1 Ni and 2 Si; C to 1 Ni and 1 Si (×2); C to 1 Ni; C to 1 Si", 0.32]], "structure_Å": "C1 0.00 0.00 0.28; C2 -0.11 1.43 0.33; C3 1.10 2.10 0.64; C4 2.25 1.30 1.03; C5 3.44 2.06 1.11; C6 4.71 2.23 0.83; Ni(s) 0.96 1.19 -1.42; Si(s) -1.33 -1.23 -0.23; Si(s) 1.74 -0.55 0.71; Si(s) -1.44 2.28 -0.63; Si(s) 1.65 3.87 0.36; Ni(s) 3.50 0.99 -0.64; Ni(s) 3.85 3.80 0.01; Si(s) 5.75 1.36 -0.38"}, "notes_on_the_results": {"doubts": ["It moves an atom of the slab by 1.08 Å, so it doesn't simply lie on the face as that was cut."]}, "run_times": ["a search for a fragment's poses with the learned potential PET-MAD (96 atoms): 599 s on 16 vCPUs (Intel Xeon).", "relaxations with a learned potential, and not DFT (96 atoms): 10 s on one shared H100.", "rev-vdW-DF2 relaxation of a slab, 5 runs (90 to 96 atoms): 40 to 291 s each on 16 vCPUs (AMD EPYC, Intel Xeon).", "rev-vdW-DF2 single point on a slab, with a search for lower electronic states, 4 runs (90 to 96 atoms): 17 to 461 s each on 16 vCPUs (AMD EPYC, Intel Xeon).", "r²SCAN+rVV10 single point on a slab, with a search for lower electronic states, 2 runs (90 to 96 atoms): 106 to 150 s each on 16 vCPUs (AMD EPYC).", "optB88-vdW single point on a slab, with a search for lower electronic states, 2 runs (90 to 96 atoms): 37 to 51 s each on 16 vCPUs (AMD EPYC).", "RPBE single point on a slab, with a search for lower electronic states, 2 runs (90 to 96 atoms): 27 to 35 s each on 16 vCPUs (AMD EPYC).", "rev-vdW-DF2 force constants of an adsorbate by finite differences in the DFT code (96 atoms): 1,159 s on 16 vCPUs (Intel Xeon)."]}